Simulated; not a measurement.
{"formula": "Ba2AgCuSe2F2", "space_group": "P-4m2", "property": "electric field gradients and quadrupole couplings", "method": {"name": "r²SCAN", "program": "dft", "known_error": "In our tests on 74 crystals, 83 quadrupole couplings of various elements lay typically 10% from the measured ones, and within 25% four times in five, though small ones can be far off."}, "notes": ["The gradients are for atoms at rest. Vzz is the tensor's principal value of largest size. A coupling is the size of eQVzz/h, for the isotope's tabulated quadrupole moment Q (Stone, IAEA, INDC(NDS)-0833, 2021). A site's number counts its element's sites in the structure's order.", "The remaining notes are on the crystal's structure and ground state.", "r²SCAN puts Cu's and Ag's filled d levels too high, so such a compound's gap is typically 0.6 to 1.1 eV too narrow, and can close."], "caution": "Some of these results are doubtful; see the notes after them.", "values": {"sites": {"Ag": {"Vzz_1e21_V_per_m2": 0.52, "asymmetry": 0.0}, "Ba": {"Vzz_1e21_V_per_m2": 1.61, "asymmetry": 0.08, "isotope": "137Ba", "quadrupole_coupling_size_MHz": 9.21, "highest_NQR_line_MHz": 4.61}, "Cu": {"Vzz_1e21_V_per_m2": 0.28, "asymmetry": 0.0, "Vzz_axis": "along c", "isotope": "63Cu", "quadrupole_coupling_size_MHz": 1.47, "highest_NQR_line_MHz": 0.734}, "Se": {"Vzz_1e21_V_per_m2": -2.21, "asymmetry": 0.87}, "F1": {"Vzz_1e21_V_per_m2": 0.6, "asymmetry": 0.0}, "F2": {"Vzz_1e21_V_per_m2": 0.59, "asymmetry": 0.0}}}, "structure": {"cell": {"a": 4.302, "c": 9.312}, "sites": [["Ag", "1a", 0, 0, 0], ["Ba", "2g", 0, 0.5, 0.3354], ["Cu", "1b", 0.5, 0.5, 0], ["Se", "2g", 0, 0.5, 0.8316], ["F", "1c", 0.5, 0.5, 0.5], ["F", "1d", 0, 0, 0.5]], "relaxed_in": "r²SCAN", "starting_structure": "a calculated one from the Open Quantum Materials Database"}, "ground_state": {"method": "r²SCAN", "program": "dft", "energy_above_hull_meV_per_atom": 27, "magnetic_order": "none"}, "notes_on_the_results": {"notes": ["By Löwdin's projections, Cu's d orbitals hold 9.88 electrons, and dxy + dx²−y² − (dxz + dyz)/2 − dz² is +0.01, with z along the axis of Vzz. These counts move charge from anions to cations, so they compare only between sites with like neighbours, and to about 0.03 electron. A positive imbalance makes Vzz more positive, but uneven p orbitals, which aren't counted, often outweigh it.", "Where the asymmetry is near 1, Vzz's sign and axis say little."]}, "run_times": {"this_property": ["r²SCAN single point with electric field gradients (8 atoms, 216 k-points): 12 s on 4 vCPUs (AMD EPYC).", "r²SCAN single point (8 atoms, 216 k-points): 15 s on 4 vCPUs (AMD EPYC).", "Together these used 1.8 vCPU-minutes."]}}